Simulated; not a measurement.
{"property": "adsorption energy", "adsorbate": "CCTBA", "adsorbate_name": "dicobalt hexacarbonyl tert-butylacetylene", "adsorbate_formula": "C12H10Co2O6", "surface": "bare hexagonal La₂O₃(0001)", "series": ["Adsorption of CCTBA on bare oxides, changing the oxide"], "definition": "The energy of the slab with one adsorbate, less those of the relaxed clean slab and the free adsorbate, so that a negative one means binding. It has no zero-point, thermal or spin–orbit term.", "method": "Plane-wave PAW DFT, with a dipole correction and Gaussian smearing of 0.01 eV, extrapolated to none. r²SCAN+rVV10 relaxed the slabs at a cutoff of 570 eV with the Γ point. rev-vdW-DF2, RPBE-D3, HSE06-D3 and ωB97M-V are self-consistent single points on those structures, at 510 eV (570 for ωB97M-V). D3 is the dftd3 library's, with zero damping for RPBE and Becke–Johnson damping for HSE06. The free adsorbate is in a box, at Γ, relaxed from a conformer that the learned potential OrbMol chose. The DFT code's cutoffs are the middle of a smooth edge, and its single points have its search for lower electronic states. The slab's runs have no spin, and that with the adsorbate was tested for a magnetic state.", "slab": "The slab was cut from the bulk crystal, with 2 layers of five planes, of which the lowest is held. Its back is bare and relaxed. Its cell has 54 O and 36 La, and one adsorbate on one side, which is 0.83 per nm².", "search": "The learned potential PET-MAD with D3 and another learned potential proposed poses from 240 starts and 64 further moves. DFT took a few steps in 14 trials, and went on to relax 4. The search was for the whole molecule, and didn't look for its reactions, whose products may lie much lower. A further search with PET-MAD, from 80 more starts, let the molecule's ligands slip on its metal, and DFT's trials include its best whole poses. Starts were put in contact, so a barrier may lie between the gas and a structure here.", "known_errors": "Against 25 measured energies of small molecules on bare MgO, TiO₂ and ZnO, r²SCAN+rVV10 passed our check. It missed them by 0.12 eV on average (20% of their mean), always binding too strongly, and changes between like cases by 0.08 eV (23%). The other methods' errors in the energies were 9% in rev-vdW-DF2, 17% in RPBE-D3, 24% in HSE06-D3 and 19% in ωB97M-V. None of those adsorbates had Co, so this case counts as unchecked. In 76 adsorptions of molecules on silicon and, less often, its oxide and nitride, mostly weak ones, the mean differences from our values corrected to CCSD(T) were 8% (0.05 eV) for r²SCAN+rVV10, 10% for rev-vdW-DF2, 12% for ωB97M-V, 15% for RPBE-D3 and 17% for HSE06-D3. In 70 random cases, two searches that were at least as thorough as this one differed by over 0.05 eV in five (by up to 1.2 eV, or about 50%), and in a sixth only one of them found a minimum with the molecule whole. So a lower structure is missed in a few per cent or more. In 25 cases, 1.3 to 2 times the area moved the energy by 0.02 eV on average (1%), and 0.19 at most. In 27 cases on nine crystalline faces, a slab half as thick again moved it by 0.01 eV on average (1%) and 0.08 at most, but on rutile TiO₂(110) the thickness moved it by up to 0.3 eV (12%).", "adsorption_energy_eV": {"r²SCAN+rVV10": -1.71, "rev-vdW-DF2": -1.24, "RPBE-D3": -0.78, "HSE06-D3": -2.14, "ωB97M-V": -1.43}, "agreement": "The 5 functionals agree on the sign. They span 1.36 eV, or 80% of r²SCAN+rVV10's value.", "log10_of_the_desorption_rate_per_s": {"about": "Only an estimate, which takes the binding energy for the barrier. Its prefactor of 1e16 per second is assumed, and could be off by two or three powers of ten. Each 0.1 eV of error in the energy is about another, and r²SCAN+rVV10 mostly binds too strongly, so the true rate is probably higher, and may lie outside the range. A reaction may come first.", "150 °C": {"r²SCAN+rVV10": -4, "range_over_the_functionals": [-9, 7]}, "300 °C": {"r²SCAN+rVV10": 1, "range_over_the_functionals": [-3, 9]}}, "in_r²SCAN+rVV10": {"geometry": {"about": "A bond here is a distance within 0.4 Å of the sum of two covalent radii, or 0.3 Å with H.", "binding": "4 of its O are each bonded to 1 La of the surface; 1 of its C is bonded to 1 La and 1 O of the surface; 1 of its C is bonded to 1 La of the surface; 1 of its H is bonded to 1 La of the surface.", "bonds_to_the_surface": {"adsorbate O (which had bonds to 1 C) to surface La (which had bonds to 6 O)": {"ang": [2.56, 2.75, 2.84, 2.9], "bond_index_ICOBI": [0.32, 0.18, 0.15, 0.14]}, "adsorbate C (which had bonds to 1 Co and 1 O) to surface O (which had bonds to 3 La)": {"ang": [1.34], "bond_index_ICOBI": [1.14]}, "adsorbate C (which had bonds to 1 Co and 1 O) to surface La (which had bonds to 6 O)": {"ang": [2.94], "bond_index_ICOBI": [0.05]}, "adsorbate C (which had bonds to 1 C, 1 H and 2 Co) to surface La (which had bonds to 6 O)": {"ang": [2.94], "bond_index_ICOBI": [0.16]}, "adsorbate H (which had bonds to 1 C) to surface La (which had bonds to 6 O)": {"ang": [2.53], "bond_index_ICOBI": [0.05]}}, "height_of_its_lowest_C_over_the_outermost_O_ang": 1.71, "its_most_changed_bonds_free_and_adsorbed_ang": {"Co–C": [[1.749, 1.908], [1.966, 2.038], [1.787, 1.739], [1.784, 1.747]], "C–O": [[1.144, 1.241], [1.141, 1.162], [1.142, 1.16], [1.143, 1.16]], "Co–Co": [[2.445, 2.5]]}, "angles_free_and_adsorbed_deg": {"at its bonded C": [[178.6], [123.5]]}, "largest_move_in_the_slab_but_for_H_ang": {"O": 0.51}, "shortest_distance_to_its_periodic_images_ang": 4.33}, "parts_of_the_energy_eV": {"straining_the_slab": 1.49, "straining_the_adsorbate": 1.96, "between_its_periodic_images_without_the_slab": -0.04, "joining_the_two_in_those_shapes": -5.12}, "rVV10's_term_within_the_whole_eV": -0.92, "bader_charges_e": {"net_on_the_adsorbate's_atoms": -0.34, "at_its_closest_bonds_before_and_after": {"surface O (which had bonds to 3 La)": [-1.38, -1.31], "adsorbate C (which had bonds to 1 Co and 1 O)": [1.03, 1.4], "adsorbate C (which had bonds to 1 C, 1 H and 2 Co)": [-0.32, -0.44], "adsorbate H (which had bonds to 1 C)": [0.1, 0.08]}}, "dipole_of_the_free_adsorbate_debye": 2.81, "shift_of_the_vacuum_level_on_adsorption_eV": 0.91, "other_relaxed_structures": [{"binding": "5 of its O are each bonded to 1 La of the surface; 1 of its C is bonded to 1 La and 1 O of the surface; 1 of its Co is bonded to 1 La of the surface; 1 of its C is bonded to 1 La of the surface.", "closest_bonds": ["adsorbate O (which had bonds to 1 C) to surface La (which had bonds to 6 O), 2.54 Å", "adsorbate C (which had bonds to 1 Co and 1 O) to surface O (which had bonds to 3 La), 1.34 Å"], "energy_from_the_same_zero_eV": -1.61}], "structure": {"about": "In Å, from the slab's nearest atom, with z along the outward normal.", "cell_ang": [[11.786, 0.0, 0.0], [-5.893, 10.207, 0.0], [0.0, 0.0, 34.0]], "adsorbate": ["C -0.11 -2.30 5.06", "C -0.14 -2.52 3.55", "C -0.10 -4.03 3.26", "C -1.43 -1.92 2.97", "C 1.02 -1.88 2.84", "C 1.54 -1.91 1.61", "Co 3.05 -2.11 2.86", "C 3.22 -1.98 4.63", "O 3.36 -1.90 5.76", "C 4.46 -1.33 2.19", "O 5.44 -0.89 1.74", "C 3.36 -3.72 2.30", "O 3.58 -4.71 1.75", "Co 1.63 -0.13 2.29", "C 0.30 0.62 1.15", "O -0.20 1.75 1.32", "C 1.10 0.69 3.76", "O 0.71 1.23 4.69", "C 2.83 1.01 1.75", "O 3.61 1.84 1.56", "H -0.99 -2.74 5.52", "H -0.10 -1.24 5.31", "H 0.77 -2.76 5.51", "H 0.82 -4.48 3.63", "H -0.95 -4.52 3.74", "H -0.17 -4.21 2.18", "H -1.46 -0.84 3.12", "H -1.49 -2.13 1.89", "H -2.30 -2.37 3.45", "H 1.35 -2.56 0.75"], "nearest_atoms_of_the_slab": ["O 0.00 0.00 0.00", "O 1.97 -3.37 -0.97", "La 2.04 -1.04 -1.16", "La -0.01 2.45 -1.13", "O -1.95 -3.35 -0.47", "La 3.97 2.40 -1.11", "La 5.97 -1.08 -1.04", "La 4.01 -4.45 -1.10", "O 3.98 0.08 -0.84", "La -0.05 -4.51 -1.17", "O 1.99 3.51 -0.63", "O 3.90 -6.70 -0.74", "La -2.02 -1.11 -1.11", "O 5.94 -3.33 -0.45", "O 7.88 0.07 -0.48", "O 5.90 3.50 -0.47", "O -0.12 -1.98 -2.54"]}}, "orbital_levels_from_the_vacuum_eV": {"about": "A thin slab's edges differ from a thick crystal's, and may be those of either face. An empty level within 1.2 eV of the vacuum is left out.", "r²SCAN+rVV10": {"clean_slab_over_the_whole_zone": {"highest_filled": -5.74, "lowest_empty": -1.34}, "free_adsorbate": {"highest_filled": -6.08, "lowest_empty": -3.33}, "clean_slab_on_the_mesh": {"highest_filled": -5.81, "lowest_empty": -1.34}, "with_the_adsorbate_on_the_mesh": {"highest_filled": -5.78, "lowest_empty": -3.2, "shares_of_those_on_the_adsorbate": [0.94, 0.95]}}, "HSE06": {"clean_slab_over_the_whole_zone": {"highest_filled": -6.36}, "free_adsorbate": {"highest_filled": -6.54, "lowest_empty": -2.63}, "clean_slab_on_the_mesh": {"highest_filled": -6.44}, "with_the_adsorbate_on_the_mesh": {"highest_filled": -6.15, "lowest_empty": -2.64, "shares_of_those_on_the_adsorbate": [0.94, 0.96]}}}, "runs_below": "They are those on the slab with its adsorbate, and any that ran out of memory. The references' had like inputs, and are left out with their warnings. The first steps were stopped after six on purpose, which the DFT code can call a failure.", "run_times": ["relaxations with a learned potential, and not DFT (120 atoms): 43 s on one shared H100.", "search for poses with the learned potential PET-MAD-S 1.6.0 and D3, 2 runs (120 atoms): 950 to 1,544 s each on 16 vCPUs (AMD EPYC, Intel Xeon).", "r²SCAN+rVV10 first steps from several poses in the DFT code, 4 runs (120 atoms): 269 to 1,810 s each on 8 vCPUs (AMD EPYC, Intel Xeon).", "r²SCAN+rVV10 relaxation, 5 runs (120 atoms): 265 to 781 s each on 8 vCPUs (Intel Xeon).", "run in the DFT code that needed more memory, 3 runs: 406 to 846 s each on 8 vCPUs (Intel Xeon).", "r²SCAN+rVV10 single point, 2 runs (120 atoms): 279 to 427 s each on 16 vCPUs (AMD EPYC, Intel Xeon).", "rev-vdW-DF2 and RPBE single points (120 atoms): 96 s on 8 vCPUs (Intel Xeon).", "HSE06 single point (120 atoms): 678 s on 8 vCPUs (AMD EPYC).", "ωB97M-V single point (120 atoms): 1,231 s on 16 vCPUs (AMD EPYC)."]}